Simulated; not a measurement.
{"material": "amorphous SiO₂/largely crystalline HfO₂ with an oxide layer of 75% P and 25% Zr", "family": "dipole layers between amorphous silica and largely crystalline hafnia", "design": {"dopant": "Zr", "codopant": "P", "share": 75}, "added_cations_1e14_per_cm2": {"P": 5.44, "Zr": 1.81}, "method": "Learned potentials made this structure. NEP89 quenched the two films, and PET-MAD relaxed them, and then, with every mass set to 25 u, melted the middle of the stack at 5000 K, held it at 3200 K for 4.5 ps, cooled it to 1400 K in 9 ps and then to 100 K, and relaxed it. r²SCAN at 500 eV (PAW, Γ point, dipole correction) then relaxed it for up to 12 steps, towards 0.12 eV/Å. Atoms tagged 0 stayed where the potentials put them, and those tagged 2 moved as one body. The undoped stacks' and crystalline oxides' values were calculated beforehand in the DFT code, with the same PAW files. A threshold shift is the vacuum step of a blank, which is the same stack with a layer of HfO₂, less this stack's. In trials with P alone, no chain of bonds joined the silica to the hafnia in 3 of 16 cells. The shift of such a cell is that of two separate faces with the oxide between them, and not of a bonded gate stack.", "check_against_measurements": "This method missed its check: for six elements, differences between mean shifts were 0.32 V off, where 0.25 was allowed and predicting no change gives 0.44. That supports a large change's direction, and not its size. The other quantities are unchecked. No measured shift was compared for P. No measured shift was compared for Zr.", "limits": "There is no silicon channel, gate metal or fixed charge, and the layer was put at the interface by hand. The potentials have no explicit long-range electrostatics. PET-MAD's energies favour large dipoles more than r²SCAN's do, so it probably exaggerates differences between layers. The slab's free faces can set its gap. The melt's height is fixed by an assumed volume for each oxide, which the added thickness mostly repeats.", "note": "This is one small glass. Its step scatters from glass to glass by 0.6 to 1.2 V, depending on the layer, so only the mean of many is a prediction. A state's shares are as the DFT code divides it among the atoms, and another division would give other shares.", "zero_of_the_shifts": "The blank only adds HfO₂ to HfO₂, which should shift nothing, yet its vacuum step lies 0.26 ± 0.05 V from that of the stack with no layer, for an unknown cause. So the zero of these shifts is unsure by about that much, and those from the blank were mostly more negative than the measured ones.", "threshold_shift_of_all_cells_V": {"mean": -0.471, "standard_error": 0.108, "cells": 128, "mean_from_the_stack_with_no_layer": -0.206}, "r2SCAN": {"vacuum_step_hafnia_less_silica_eV": -0.157, "slab_gap_eV": 3.505, "highest_filled_state_shares": {"O": 0.95, "Si": 0.0, "Hf": 0.04, "Zr": 0.0, "P": 0.0}, "lowest_empty_state_shares": {"O": 0.43, "Si": 0.0, "Hf": 0.57, "Zr": 0.0, "P": 0.0}, "threshold_shift_V": -1.451, "largest_force_left_eV_per_angstrom": 0.096, "dopants": {"P": {"effective_coordination_number": 3.94, "oxygen_bond_angstrom": 1.538, "share_of_its_oxygens_on_Si": 0.25, "share_of_its_oxygens_on_Hf": 0.58}, "Zr": {"effective_coordination_number": 4.94, "oxygen_bond_angstrom": 2.049, "share_of_its_oxygens_on_Si": 0.18, "share_of_its_oxygens_on_Hf": 0.45}}, "Si_O_Si_bridges": 44, "oxygens_on_one_Si": 8, "O_O_bonds": 0}, "structure_from_the_learned_potentials": {"cell_angstrom": [10.5, 10.5, 30.0], "elements": "O O O Si O Si O Si O O O Si Si O Si O Si O O Si O O O Si Si O O O Si Si O Si O Si O Si O Si O Si O O Si O Si O O O O Si O O O O O O O O O O Si O Si O Si O O O O O Si O Hf Hf O Hf O O O O O O Hf O Hf Hf O Hf O Hf O O O O O Hf Hf Hf O O Hf O Hf O O O O Hf Hf O O O Hf O O O Hf O O Hf O O O Hf O O O O O O Hf O Hf O O O Hf O O Hf O O Hf O O Zr O O O P O O P O O O P O O O O O P O Zr O O P O P O", "tags": "111010011010001111101001000000111001010101100100101101010011110010001110222112122122121111221112111212121121212122121122212221212111212212121221111111111111111111111111111", "positions_angstrom": [[2.477, 5.83, 9.885], [4.171, 2.495, 11.828], [4.372, 0.689, 9.822], [3.048, 6.274, 8.451], [6.203, 6.28, 10.172], [3.704, 4.766, 5.985], [3.866, 1.414, 7.496], [9.283, 3.794, 12.272], [0.64, 8.918, 11.995], [5.513, 8.206, 5.371], [8.325, 5.115, 11.931], [8.765, 9.824, 6.303], [5.03, 0.634, 8.313], [2.208, 0.648, 5.547], [2.143, 9.219, 11.414], [6.906, 0.224, 11.534], [5.72, 7.409, 9.032], [8.347, 8.503, 11.523], [8.375, 1.635, 9.876], [8.962, 6.721, 6.495], [5.039, 6.712, 14.381], [8.94, 5.704, 7.774], [10.147, 10.12, 5.459], [2.563, 6.193, 11.443], [7.987, 1.631, 8.29], [7.657, 6.452, 5.524], [0.04, 3.918, 8.932], [5.44, 9.821, 7.421], [5.764, 9.775, 5.814], [8.961, 4.293, 8.571], [2.923, 7.782, 11.658], [6.808, 9.087, 11.355], [0.396, 1.263, 9.188], [3.611, 1.467, 5.895], [2.461, 5.691, 5.382], [5.867, 8.058, 14.073], [8.666, 0.412, 7.493], [8.195, 1.226, 11.432], [1.766, 6.825, 7.629], [0.704, 10.173, 9.052], [6.324, 6.992, 7.568], [7.811, 4.322, 9.678], [3.356, 1.392, 10.891], [6.371, 1.542, 8.363], [6.106, 6.777, 5.963], [9.478, 0.342, 11.878], [8.414, 3.063, 7.641], [5.112, 5.533, 5.559], [1.991, 9.568, 9.839], [1.471, 6.856, 6.02], [6.228, 8.748, 9.837], [9.937, 9.387, 9.694], [4.819, 0.511, 5.219], [3.677, 5.082, 11.941], [8.879, 8.308, 6.9], [5.93, 4.144, 11.58], [3.632, 4.993, 7.606], [3.628, 3.132, 5.573], [10.251, 4.273, 13.516], [10.388, 3.137, 11.268], [9.724, 9.344, 11.31], [5.836, 8.441, 12.461], [1.202, 9.896, 5.965], [1.726, 8.403, 5.486], [7.066, 5.084, 10.864], [1.096, 9.805, 7.57], [4.09, 7.516, 8.649], [7.354, 10.024, 5.487], [8.212, 2.548, 12.402], [2.232, 2.442, 10.292], [0.648, 2.704, 9.903], [10.402, 6.494, 5.753], [4.072, 9.443, 24.347], [9.329, 9.438, 24.359], [5.219, 0.69, 24.781], [4.02, 7.439, 18.351], [4.217, 0.776, 20.778], [0.293, 2.438, 22.963], [0.259, 8.646, 15.9], [5.544, 5.942, 22.962], [5.215, 4.193, 24.776], [4.626, 9.357, 19.19], [4.068, 5.94, 24.347], [8.075, 2.438, 22.776], [1.861, 4.596, 17.745], [1.41, 0.69, 23.245], [1.61, 0.654, 21.164], [3.254, 1.706, 17.279], [10.338, 6.693, 14.067], [8.051, 5.99, 20.617], [0.296, 9.44, 22.964], [8.07, 5.942, 22.776], [5.092, 2.284, 18.612], [1.5, 8.353, 18.803], [6.536, 4.626, 21.028], [1.405, 7.689, 23.241], [9.036, 4.524, 17.345], [5.716, 0.488, 19.316], [6.655, 7.335, 21.145], [2.779, 0.695, 24.72], [1.259, 9.794, 17.098], [10.472, 7.684, 24.774], [4.739, 5.84, 20.963], [5.215, 7.69, 24.778], [3.882, 4.085, 20.85], [1.728, 5.988, 19.362], [8.033, 0.69, 24.738], [8.926, 0.331, 21.132], [4.069, 2.44, 24.349], [3.108, 6.123, 17.028], [2.818, 5.936, 22.758], [7.782, 5.352, 18.747], [1.406, 4.188, 23.242], [2.824, 9.451, 22.759], [8.509, 5.92, 16.107], [5.55, 9.443, 22.968], [2.935, 2.375, 20.621], [7.403, 8.196, 14.52], [2.775, 4.191, 24.715], [9.327, 2.436, 24.359], [0.29, 5.937, 22.959], [1.317, 7.899, 21.112], [8.03, 7.691, 24.732], [6.66, 4.191, 23.258], [10.472, 4.187, 24.777], [2.506, 0.26, 18.667], [2.822, 2.438, 22.758], [9.308, 4.366, 21.109], [2.776, 7.692, 24.71], [5.556, 4.695, 16.544], [2.905, 9.656, 20.424], [1.158, 3.612, 21.013], [9.324, 5.936, 24.358], [5.472, 8.235, 17.033], [8.029, 4.189, 24.732], [8.079, 9.448, 22.777], [6.147, 4.076, 18.265], [10.476, 0.687, 24.779], [3.73, 7.524, 20.4], [6.664, 0.691, 23.262], [7.023, 0.633, 20.97], [5.549, 2.44, 22.968], [6.66, 7.691, 23.259], [9.73, 1.993, 20.388], [3.198, 8.855, 16.655], [9.061, 7.649, 15.521], [5.083, 5.847, 18.952], [8.514, 8.509, 17.433], [7.435, 0.122, 18.259], [0.707, 5.552, 13.644], [7.678, 3.15, 17.407], [1.946, 0.849, 16.135], [4.603, 3.894, 12.337], [4.728, 3.854, 13.814], [9.934, 0.093, 17.711], [2.364, 2.875, 18.736], [10.254, 3.458, 20.369], [0.384, 4.606, 16.562], [2.011, 5.298, 14.341], [4.831, 0.272, 16.84], [9.932, 6.91, 19.788], [4.985, 9.303, 14.814], [8.724, 9.795, 18.193], [2.841, 0.155, 11.874], [4.072, 5.195, 15.402], [3.108, 3.545, 16.411], [1.125, 5.823, 12.108], [4.645, 9.326, 16.33], [9.06, 9.517, 19.729], [0.918, 7.229, 19.774], [10.387, 3.901, 18.903]]}, "structure_after_r2SCAN": {"cell_angstrom": [10.5, 10.5, 30.0], "elements": "O O O Si O Si O Si O O O Si Si O Si O Si O O Si O O O Si Si O O O Si Si O Si O Si O Si O Si O Si O O Si O Si O O O O Si O O O O O O O O O O Si O Si O Si O O O O O Si O Hf Hf O Hf O O O O O O Hf O Hf Hf O Hf O Hf O O O O O Hf Hf Hf O O Hf O Hf O O O O Hf Hf O O O Hf O O O Hf O O Hf O O O Hf O O O O O O Hf O Hf O O O Hf O O Hf O O Hf O O Zr O O O P O O P O O O P O O O O O P O Zr O O P O P O", "tags": "111010011010001111101001000000111001010101100100101101010011110010001110222112122122121111221112111212121121212122121122212221212111212212121221111111111111111111111111111", "positions_angstrom": [[2.477, 5.82, 9.875], [4.171, 2.494, 11.809], [4.366, 0.686, 9.814], [3.048, 6.274, 8.451], [6.198, 6.278, 10.154], [3.704, 4.766, 5.985], [3.866, 1.414, 7.496], [9.264, 3.794, 12.266], [0.632, 8.922, 11.986], [5.513, 8.206, 5.371], [8.309, 5.114, 11.915], [8.765, 9.824, 6.303], [5.03, 0.634, 8.313], [2.208, 0.648, 5.547], [2.14, 9.213, 11.421], [6.899, 0.226, 11.509], [5.718, 7.41, 9.033], [8.336, 8.504, 11.506], [8.381, 1.638, 9.869], [8.962, 6.721, 6.495], [4.964, 6.741, 14.308], [8.94, 5.704, 7.774], [10.147, 10.12, 5.459], [2.538, 6.182, 11.439], [7.987, 1.631, 8.29], [7.657, 6.452, 5.524], [0.04, 3.918, 8.932], [5.44, 9.821, 7.421], [5.764, 9.775, 5.814], [8.961, 4.293, 8.571], [2.909, 7.769, 11.646], [6.8, 9.093, 11.337], [0.388, 1.264, 9.173], [3.611, 1.467, 5.895], [2.461, 5.691, 5.382], [5.802, 8.079, 14.023], [8.666, 0.412, 7.493], [8.188, 1.226, 11.426], [1.766, 6.825, 7.629], [0.703, 10.173, 9.056], [6.324, 6.992, 7.568], [7.798, 4.325, 9.664], [3.352, 1.384, 10.895], [6.371, 1.542, 8.363], [6.106, 6.777, 5.963], [9.472, 0.342, 11.862], [8.414, 3.063, 7.641], [5.112, 5.533, 5.559], [1.987, 9.57, 9.843], [1.471, 6.856, 6.02], [6.241, 8.756, 9.807], [9.935, 9.384, 9.685], [4.819, 0.511, 5.219], [3.644, 5.062, 11.933], [8.879, 8.308, 6.9], [5.906, 4.152, 11.56], [3.632, 4.993, 7.606], [3.628, 3.132, 5.573], [10.231, 4.283, 13.495], [10.367, 3.133, 11.259], [9.715, 9.339, 11.305], [5.795, 8.447, 12.404], [1.202, 9.896, 5.965], [1.726, 8.403, 5.486], [7.051, 5.082, 10.856], [1.096, 9.805, 7.57], [4.09, 7.516, 8.649], [7.354, 10.024, 5.487], [8.197, 2.547, 12.39], [2.217, 2.422, 10.297], [0.638, 2.699, 9.906], [10.402, 6.494, 5.753], [4.017, 9.486, 24.283], [9.274, 9.482, 24.295], [5.164, 0.734, 24.717], [4.034, 7.469, 18.278], [4.148, 0.812, 20.7], [0.238, 2.482, 22.899], [0.216, 8.69, 15.802], [5.49, 5.985, 22.898], [5.16, 4.236, 24.712], [4.583, 9.386, 19.129], [4.013, 5.983, 24.283], [8.02, 2.482, 22.712], [1.791, 4.625, 17.703], [1.355, 0.734, 23.181], [1.551, 0.686, 21.086], [3.205, 1.737, 17.213], [10.257, 6.716, 13.997], [7.985, 6.021, 20.56], [0.241, 9.483, 22.9], [8.015, 5.985, 22.712], [5.05, 2.312, 18.54], [1.344, 8.422, 18.73], [6.475, 4.656, 20.973], [1.35, 7.732, 23.177], [8.994, 4.5, 17.278], [5.656, 0.525, 19.277], [6.59, 7.366, 21.075], [2.724, 0.738, 24.656], [1.202, 9.838, 17.015], [10.417, 7.728, 24.71], [4.676, 5.874, 20.913], [5.16, 7.734, 24.714], [3.821, 4.128, 20.774], [1.566, 6.041, 19.277], [7.978, 0.734, 24.674], [8.876, 0.38, 21.105], [4.015, 2.483, 24.285], [3.059, 6.149, 16.999], [2.763, 5.98, 22.694], [7.76, 5.307, 18.699], [1.351, 4.232, 23.178], [2.769, 9.494, 22.695], [8.506, 5.981, 16.118], [5.495, 9.486, 22.904], [2.87, 2.415, 20.564], [7.34, 8.215, 14.463], [2.72, 4.235, 24.651], [9.272, 2.479, 24.295], [0.235, 5.98, 22.895], [1.255, 7.956, 21.04], [7.975, 7.734, 24.668], [6.605, 4.234, 23.194], [10.417, 4.23, 24.713], [2.458, 0.288, 18.572], [2.768, 2.481, 22.694], [9.261, 4.42, 21.063], [2.721, 7.736, 24.646], [5.508, 4.773, 16.49], [2.829, 9.689, 20.346], [1.101, 3.647, 20.946], [9.269, 5.98, 24.294], [5.449, 8.297, 16.945], [7.974, 4.233, 24.668], [8.024, 9.491, 22.713], [6.105, 4.098, 18.194], [10.421, 0.731, 24.715], [3.638, 7.531, 20.286], [6.61, 0.735, 23.198], [6.979, 0.667, 20.898], [5.494, 2.484, 22.904], [6.605, 7.735, 23.195], [9.66, 2.043, 20.335], [3.153, 8.882, 16.582], [9.003, 7.706, 15.492], [5.078, 5.884, 18.9], [8.463, 8.587, 17.38], [7.373, 0.197, 18.176], [0.652, 5.589, 13.607], [7.591, 3.17, 17.262], [1.91, 0.882, 16.053], [4.586, 3.892, 12.33], [4.718, 3.849, 13.802], [9.872, 0.172, 17.595], [2.31, 2.899, 18.669], [10.191, 3.5, 20.322], [0.349, 4.591, 16.483], [1.959, 5.357, 14.301], [4.775, 0.314, 16.749], [9.812, 7.008, 19.774], [4.923, 9.336, 14.734], [8.67, 9.89, 18.117], [2.846, 0.145, 11.874], [4.01, 5.226, 15.379], [3.06, 3.589, 16.356], [1.08, 5.831, 12.063], [4.589, 9.367, 16.255], [9.027, 9.636, 19.65], [0.805, 7.3, 19.709], [10.322, 3.92, 18.847]]}, "run_times": ["melt and quench of 2 cells with the learned potential PET-MAD, 64 runs (171 atoms): 2,041 to 5,690 s each on 4 vCPUs (AMD EPYC, Intel Xeon).", "r²SCAN relaxation, 128 runs (171 atoms): 149 to 889 s each on 16 vCPUs (AMD EPYC, Intel Xeon).", "HSE06 single point, 4 runs (171 atoms): 454 to 640 s each on 16 vCPUs (AMD EPYC, Intel Xeon)."]}